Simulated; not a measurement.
{"formula": "Rb2MoO4", "space_group": "Pnma", "property": "refractive index and optical absorption", "method": {"name": "r²SCAN by independent particles, moved to HSE06's gap, without excitons, local fields, phonons or spin–orbit coupling", "program": "dft", "known_error": "In our tests on 54 crystals with direct gaps over 1.2 eV, it missed the refractive index measured below the gap by 3% on average, while Abbe numbers were about a quarter too high, and absorption near the edge was often only half the measured."}, "notes": ["The onsets share the error of HSE06's gap. In our tests on 35 oxides of early transition metals to which it gave over 4 eV, HSE06's gap was always wider than the measured one, mostly an edge of absorption, by 1.0 eV on average.", "The remaining notes are on the crystal's structure and ground state.", "A real form can lie above another if it is made at high pressure or temperature. DFT can also misrank two forms, as r²SCAN puts rutile above anatase, and hcp Co above bcc.", "In a wide-gap oxide of Ti, V, Nb, Ta, Mo or W, the gap in r²SCAN is typically 0 to 15% below the measured edge of absorption, by our tests."], "caution": "The crystal's structure or ground state is in some doubt; see the notes after the results.", "values": {"refractive_index_at_long_wavelengths": 1.73, "electronic_permittivity": 3.0, "refractive_index_at_589_nm": 1.76, "refractive_index_at_589_nm_by_polarisation": {"along a": 1.77, "along b": 1.76, "along c": 1.75}, "birefringence_at_long_wavelengths": 0.021, "birefringence_at_589_nm": 0.022, "abbe_number": 37, "onset_of_direct_absorption_at_1_per_μm_eV": 6.18, "onset_above_band_gap_eV": 0.03, "onset_of_direct_absorption_at_10_per_μm_eV": 6.24, "direct_absorption_at_589_nm_per_μm": 0, "efficiency_of_an_ideal_solar_cell_0.5_μm_thick_by_direct_absorption_percent": 0.0}, "structure": {"cell": {"a": 8.115, "b": 6.341, "c": 11.11}, "sites": [["Rb", "4c", 0.0006, 0.25, 0.2078], ["Rb", "4c", 0.3364, 0.25, 0.925], ["Mo", "4c", 0.282, 0.25, 0.5806], ["O", "4c", 0.1892, 0.25, 0.4357], ["O", "4c", 0.4985, 0.25, 0.5678], ["O", "8d", 0.2154, 0.0222, 0.6586]], "relaxed_in": "r²SCAN", "starting_structure": "a calculated one from the Materials Project"}, "ground_state": {"method": "r²SCAN", "program": "dft", "energy_above_hull_meV_per_atom": 7, "magnetic_order": "none"}, "notes_on_the_results": {"notes": ["Every transition is moved up by 1.11 eV, which makes the least direct gap 6.15 eV, as in HSE06. That is also its band gap.", "The transition across r²SCAN's least direct gap, at Γ, is forbidden or nearly so: its Kane energy 2|p|²/m is under 0.01 eV. The first transition at that point whose mean Kane energy is 1 eV or more lies 0.10 eV higher. But absorption is strong just above that gap, so the transition across the least direct gap doesn't describe the edge.", "The polarisations' onsets lie close together: their spread, from where one reaches 1 per μm to where all do, is 0.07 eV.", "Up to 13 eV, the mean ε₂, smoothed by 0.1 eV, has peaks of 7.4 at 6.5 eV, 3.9 at 8.4 eV, 6.4 at 9.3 eV and 4.5 at 11.0 eV.", "The remaining notes are on the crystal's structure and ground state.", "The crystal lies 7 meV per atom above another structure of this formula, a measured one (COD 2107023) in space group C2/m."]}, "run_times": {"this_property": ["HSE06 single point with band energies (28 atoms, 12 k-points, bands at 6 k-points): 28 s on 16 vCPUs (AMD EPYC).", "r²SCAN single point with independent-particle optics (28 atoms, 36 k-points, 18-point k-mesh for the optics, 241 bands, k·p interpolation between the k-points): 97 s on 4 vCPUs (AMD EPYC).", "r²SCAN single point with independent-particle optics (28 atoms, 36 k-points, 1 k-point for the optics, 84 empty bands): 40 s on 4 vCPUs (AMD EPYC).", "Together these used 17 vCPU-minutes."]}}